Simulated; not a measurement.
{"material": "amorphous P₅Se₇₀Te₂₅", "nominal_atomic_percent": {"P": 5.0, "Se": 70.0, "Te": 25.0}, "how_its_cells_were_made": "A learned potential (a NEP) cooled 6 melts of about 100 atoms (starting temperature 1200 K) at 0.7 K/ps, under 0.3 GPa, and another, PET-MAD, annealed them. VASP, in r²SCAN+rVV10 without spin, then relaxed each glass's atoms and volume at 0 K. The melts were cooled under a load, which was chosen to bring six trial glasses near their measured densities. So fast a quench leaves more disorder than a real glass has, and the composition may really crystallise or unmix.", "cell": "Number 1 of 6. One cell's values scatter about the glass's.", "atoms_in_the_cell": {"P": 4, "Se": 69, "Te": 25}, "structure": {"method": "A learned potential's quench, last relaxed in r²SCAN+rVV10 by our DFT code.", "cubic_cell_side_angstrom": 14.592, "positions_angstrom": {"P": [[14.28, 12.9, 5.26], [7.96, 3.89, 4.83], [2.07, 7.48, 3.21], [3.37, 5.88, 12.31]], "Se": [[2.89, 8.75, 8.02], [12.82, 6.48, 13.77], [4.27, 1.55, 1.12], [14.56, 10.89, 13.4], [13.85, 11.55, 9.93], [14.37, 6.47, 8.26], [12.16, 2.2, 2.32], [9.56, 8.55, 4.56], [5.06, 11.23, 2.89], [13.83, 10.92, 6.28], [1.16, 3.49, 3.23], [9.22, 0.97, 6.88], [6.63, 14.5, 4.14], [10.47, 10.57, 2.07], [14.56, 4.9, 1.8], [0.13, 9.61, 0.75], [10.66, 12.71, 9.73], [11.96, 8.58, 13.26], [0.6, 0.56, 0.59], [6.87, 3.32, 13.61], [10.02, 3.37, 4.84], [10.41, 1.97, 13.66], [0.68, 10.85, 8.23], [4.56, 13.39, 10.85], [2.23, 2.43, 12.61], [9.11, 6.05, 13.96], [7.16, 11.13, 6.03], [0.83, 7.89, 11.57], [5.47, 12.71, 1.15], [10.0, 13.33, 11.94], [6.73, 2.76, 6.49], [2.96, 10.06, 9.99], [1.55, 0.14, 7.57], [4.98, 5.17, 9.09], [11.01, 11.63, 13.29], [3.02, 12.36, 12.24], [3.33, 14.0, 1.1], [1.69, 12.99, 4.35], [8.36, 7.43, 8.65], [13.07, 12.6, 14.01], [10.4, 4.78, 10.94], [8.12, 0.84, 1.7], [13.97, 0.07, 6.68], [5.62, 6.15, 12.85], [8.91, 6.83, 1.6], [1.28, 14.03, 12.31], [2.43, 7.74, 13.29], [6.79, 3.49, 2.98], [12.58, 7.55, 9.34], [13.46, 4.6, 7.2], [4.12, 6.59, 3.77], [1.05, 6.79, 5.14], [14.09, 5.96, 11.85], [4.79, 3.05, 10.01], [7.84, 1.0, 10.6], [2.41, 3.01, 10.41], [7.0, 8.18, 1.48], [12.65, 13.18, 3.83], [12.69, 5.38, 3.21], [2.01, 9.67, 3.86], [7.56, 6.04, 5.21], [7.42, 11.5, 12.93], [2.84, 4.42, 13.95], [11.66, 8.85, 7.62], [5.14, 8.13, 7.67], [5.44, 14.39, 7.74], [7.21, 11.35, 10.53], [8.6, 11.97, 1.75], [2.83, 3.22, 6.81]], "Te": [[8.93, 13.88, 4.99], [5.79, 1.15, 13.64], [2.71, 0.9, 5.36], [5.82, 9.02, 5.39], [14.47, 14.01, 10.2], [13.53, 2.87, 9.09], [5.02, 6.61, 1.32], [14.55, 1.16, 2.85], [11.16, 10.76, 4.5], [6.08, 8.23, 11.49], [9.92, 7.01, 6.53], [9.82, 13.94, 0.42], [5.3, 10.13, 13.39], [7.9, 14.06, 8.69], [9.51, 8.06, 12.47], [5.24, 12.67, 5.32], [2.44, 10.58, 1.54], [12.54, 3.04, 14.58], [4.26, 12.05, 8.65], [9.41, 10.41, 9.61], [4.89, 4.59, 6.47], [8.19, 5.14, 9.71], [13.4, 7.6, 4.23], [10.93, 2.52, 9.81], [8.87, 3.1, 1.0]]}}, "density": {"method": "The volume that VASP's r²SCAN+rVV10 gave after the learned potential's quench.", "known_error": "It was about 4% under the measured density in 32 chalcogenide glasses and films.", "g_per_cm3": 4.68}, "thermal_conductivity": {"method": "Calculated by the harmonic theory of Allen and Feldman, in r²SCAN+rVV10 without spin, by our plane-wave PAW DFT code. That relaxed the cell's atoms again at its volume, to 0.003 eV/Å, and found its force constants by perturbation theory, at 300 eV and Γ. They were interpolated to 4×4×4 wavevectors, with the long-ranged forces of the Born charges. A mode's diffusivity sums its couplings to the others by the heat flux, and we gave that sum's delta function a Gaussian's standard deviation of 0.33 meV, which is four spacings of the lower half of the modes. The modes have Bose–Einstein statistics, and the structure is frozen at every temperature. Anharmonicity, the long free paths of sound waves, any electrons' heat and a film's interfaces are left out.", "known_error": "It usually reads low, and it failed its check on changes. For about 35 chalcogenide glasses and films at room temperature, it gave a median of about 0.75 of the measured value, and 0.6 to 1.15 for eight in ten. Most bulk selenides read about 0.7, as did Ge₂Sb₂Te₅, the best-measured film, while one laboratory's films and two Te-rich glasses mostly read high. It followed the changes among bulk Ge–Ga–Se glasses, but among like tellurides it did worse than assuming none. Other temperatures are unchecked, and many such glasses soften or crystallise below 600 K.", "at_300_k_w_per_m_k": 0.142, "along_x_y_and_z_at_300_k_w_per_m_k": [0.158, 0.139, 0.13], "by_temperature_w_per_m_k": {"100 K": 0.133, "150 K": 0.138, "200 K": 0.141, "250 K": 0.142, "300 K": 0.142, "400 K": 0.143, "500 K": 0.143, "600 K": 0.143}, "notes_on_the_results": {"cautions": ["It had an imaginary mode of 3.5 cm⁻¹ at Γ, and was pushed along that and relaxed again."]}}, "dielectric_response": {"method": "Perturbation theory in r²SCAN+rVV10 by our DFT code, on one shifted k-point, with the ions' part from the harmonic modes at Γ. One soft mode can dominate that part in a cell.", "known_error": "These weren't checked against measurements, and defect levels in a quenched cell's gap can inflate them. In 99 chalcogenide cells the electronic constant was a median 6% above that of a method in VASP, and the static one 9%.", "electronic_dielectric_constant": 10.1, "static_dielectric_constant": 18.2, "mean_born_charges_e": {"P": 1.9, "Se": -0.6, "Te": 1.35}}, "run_times": ["r²SCAN+rVV10 relaxation, perturbation theory with a field and Allen–Feldman sums in our DFT code (98 atoms): 2,501 s on 16 vCPUs (AMD EPYC)."]}